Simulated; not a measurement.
{"formula": "Cu2O(SeO3)", "space_group": "P2_1/c", "property": "band gap and magnetic moments under pressure", "method": {"name": "r²SCAN, from cells of slightly less and more volume with the shape and atoms relaxed, at 0 K", "program": "dft", "known_error": "In our tests of r²SCAN on nine mostly stiff crystals without moments, the gap's dE/d ln V was on average 1.0 eV from the measured one and its dE/dP 7 meV per GPa, though a soft crystal's error per GPa can be many times that, and those tests say nothing of a magnet's slopes."}, "notes": ["The remaining notes are on the crystal's structure and ground state.", "r²SCAN can choose the wrong magnetic order, or give one to a crystal that really has none."], "caution": "Some of these results are doubtful; see the notes after them.", "structure": {"cell": {"a": 6.98, "b": 5.97, "c": 10.757, "beta": 128.04}, "sites": [["Cu", "2a", 0, 0, 0], ["Cu", "2b", 0.5, 0, 0], ["Cu", "4e", 0.0063, 0.2039, 0.2582], ["Se", "4e", 0.3334, 0.5769, 0.0972], ["O", "4e", 0.0884, 0.5626, 0.8974], ["O", "4e", 0.1526, 0.0331, 0.8996], ["O", "4e", 0.2357, 0.7162, 0.6551], ["O", "4e", 0.4534, 0.2142, 0.4022]], "relaxed_in": "r²SCAN", "starting_structure": "a calculated one from the Materials Project"}, "values": {"gap_slope_with_pressure_meV_per_GPa": -2.0, "gap_slope_with_log_volume_eV": 0.11, "least_direct_gap_slope_with_log_volume_eV": 0.38, "log_moment_slope_with_log_volume": 0.05, "hydrostatic_bulk_modulus_GPa": 58.0}, "measured": ["Measured on Cu2OSeO3 (cubic, P213): bulk modulus 74.8 GPa (quoted from earlier high-pressure experiment)."], "ground_state": {"method": "r²SCAN", "program": "dft", "energy_above_hull_meV_per_atom": 0, "band_gap_eV": 1.2, "magnetic_order": "antiferromagnetic"}, "notes_on_the_results": {"notes": ["With 2% less and more volume (steps of 0.02 in ln V), and the shape and atoms relaxed, in the same magnetic order, the pressure changes by +1.23 and −1.09 GPa, which is a bulk modulus of 58.0 GPa. Each 1% of volume changes a by 0.16%, b by 0.33% and c by 0.43%, and the angles too.", "The r²SCAN gap changes by −5 meV when squeezed and by −1 meV when stretched, so dE/d ln V is 0.11 eV and dE/dP is −2.0 meV per GPa. The two sides differ, so that slope is rough.", "The least direct gap changes by −10 meV when squeezed and by +6 meV when stretched, so its dE/d ln V is 0.38 eV and its dE/dP is −6.6 meV per GPa.", "The integral of the spin density's size, which is 0.27 μB per atom, changes by −0.11% when squeezed and by +0.09% when stretched, so d ln m/d ln V is 0.05.", "A slope of under 1 eV in the volume is within the method's error, so even its sign is unsure.", "The remaining notes are on the crystal's structure and ground state.", "Without a U, the gap in r²SCAN of a compound with moments on an open d shell can be several times too narrow."]}, "run_times": {"this_property": ["r²SCAN relaxation in a fixed cell, 7 runs (28 atoms, 120 k-points, spin-polarised): from 54 s (1 step) to 3.0 min (5 steps) on 16 vCPUs (AMD EPYC), summing to 14 min.", "r²SCAN single point with band energies, 3 runs (28 atoms, 120 k-points, spin-polarised): from 43 s (bands at 46 k-points) to 93 s (bands at 71 k-points) on 16 vCPUs (AMD EPYC), summing to 3.1 min.", "Together these used 4.5 vCPU-hours."]}}